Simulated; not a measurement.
{"formula": "Al7Se10", "space_group": "R32", "property": "relaxed structure and formation energy", "method": {"name": "r²SCAN+rVV10", "program": "dft"}, "notes": ["A learned potential took the relaxation's first steps, and DFT finished it. No distortion of lower symmetry was looked for, except any that an order of spins or orbitals brings, so the crystal may be unstable against one.", "The hull is built from a list of measured and predicted phases of these elements, in the same method. Most of those were relaxed by a learned potential and then loosely by DFT, which in a few left the potential's cell as it was.", "A label such as Al1 counts that element's sites, in the structure's order.", "The formation energy is relative to fcc Al and trigonal Se.", "Our list of phases has no other structure of this formula, so none was compared.", "The gap in r²SCAN+rVV10 is typically 20 to 30% too narrow, by our tests."], "structure": {"cell": {"a": 13.341, "c": 16.745}, "sites": [["Al", "6c", 0, 0, 0.0766], ["Al", "18f", 0.006, 0.5901, 0.7491], ["Al", "18f", 0.0789, 0.8846, 0.2716], ["Se", "6c", 0, 0, 0.3268], ["Se", "9d", 0.4174, 0, 0], ["Se", "9e", 0.8207, 0, 0.5], ["Se", "18f", 0.0317, 0.5664, 0.3912], ["Se", "18f", 0.0607, 0.1913, 0.1322]], "relaxed_in": "r²SCAN+rVV10", "before_relaxation": {"source": "a guess, made by putting other elements into another crystal's structure, and relaxing or resizing it with learned potentials", "space_group": "R32", "cell": {"a": 13.58, "c": 16.777}, "sites": [["Al", "6c", 0, 0, 0.0753], ["Al", "18f", 0.0104, 0.595, 0.7495], ["Al", "18f", 0.0747, 0.8818, 0.2732], ["Se", "6c", 0, 0, 0.3266], ["Se", "9d", 0.424, 0, 0], ["Se", "9e", 0.8136, 0, 0.5], ["Se", "18f", 0.0314, 0.5656, 0.3891], ["Se", "18f", 0.0651, 0.1885, 0.1332]]}}, "values": {"formation_energy_eV_per_atom": -0.971, "energy_above_hull_meV_per_atom": 6, "cohesive_energy_eV_per_atom": 4.1, "band_gap_eV": 2.55, "gap_is_direct": false, "least_direct_gap_eV": 2.56, "density_g_per_cm3": 3.78, "volume_Å3_per_atom": 25.3, "magnetic_order": "none", "dimensions_of_bonding": 3, "is_polar": false, "nearest_neighbours_Å": {"Al–Se": 2.33}, "neighbours": {"Al1": "3 Se at 2.44 Å and 1 Al at 2.57 Å [AlSe₃, with angles of 106°]", "Al2 and Al3": "4 Se at 2.33 to 2.45 Å [AlSe₄ tetrahedron, angles 95 to 123°]", "Se1, Se4 and Se5": "3 Al at 2.41 to 2.45 Å", "Se2 and Se3": "2 Al at 2.33 to 2.34 Å (94 to 110° apart)"}, "lowest_mixture_of_other_formulas": [{"formula": "Al2Se3", "space_group": "Pnma", "share_of_atoms": 0.98, "formation_energy_eV_per_atom": -0.996, "structure_is_by_analogy": true}, {"formula": "Al", "share_of_atoms": 0.02}], "energy_above_that_mixture_meV_per_atom": 6}, "notes_on_the_results": {"notes": ["Through its 3 Se, Al1 shares corners with 6 Al (Al–Se–Al 109°). Through its 4 Se, Al2 shares an edge with 1 Al, and corners with 5 Al (Al–Se–Al 94 to 109°). Through its 4 Se, Al3 shares corners with 7 Al (Al–Se–Al 95 to 110°).", "The Al₂Se₃ in the mixture lies 5 meV per atom below a measured form, which is in space group Cc (COD 2310488).", "The relaxed crystal is itself among the listed phases, one built by analogy with a form of Al₇Te₁₀.", "No moments survive from a start with parallel spins.", "The band gap is indirect, from a point near k = (0, 0.04, 0.95) to a point near k = (0.05, 0, 0.76). At their nearest, the two edges' k-points lie 0.08 Å⁻¹ apart. The least direct gap lies at a point near k = (0, 0, 0.8). Here k is in the reciprocal axes of the conventional cell."], "on_the_method": {"known_error": "On compounds with a large volume per atom in our tests, it missed measured formation enthalpies by 0.06 eV per atom and volumes by 1.7% on average. Its competing phases and elements may have used any of our builds. Put on one zero, their energies agreed within 0.13 meV per atom in nine of ten, but about one magnetic run in fifty ended in another state."}}, "run_times": {"relaxation_and_ground_state": ["The learned potential PET-MAD, first guess at the structure, which DFT may not use (34 atoms): 12 s on 4 vCPUs (AMD EPYC).", "r²SCAN+rVV10 single point, 2 runs (34 atoms): 24 s (54 k-points) and 28 s (3×3×3 k-mesh, spin-polarised) on 16 vCPUs (AMD EPYC).", "r²SCAN+rVV10 relaxation (34 atoms, 3×3×3 k-mesh, 7 steps): 19 s on 16 vCPUs (AMD EPYC).", "r²SCAN+rVV10 single point with band energies, 3 runs (34 atoms, 3×3×3 k-mesh): from 45 s (bands at 26 k-points) to 75 s (bands at 53 k-points) on 16 vCPUs (AMD EPYC), summing to 3.1 min.", "Together these used 70 vCPU-minutes."]}}